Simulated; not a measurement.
{"formula": "Y3Au", "space_group": "Pnma", "property": "plasma frequency and Fermi velocity", "method": {"name": "r²SCAN", "program": "The DFT code and BoltzTraP2 26.3.1", "known_error": "In our tests on 28 metals, its plasma frequencies missed the measured ones by 13% in the median and were mostly too high, most of all in the magnets Fe and FeSn, at 1.7 and 2.6 times the measured."}, "notes": ["BoltzTraP2 interpolated the bands from 525 irreducible k-points. The sums over the Fermi surface are at 300 K, without spin–orbit coupling. The plasma frequency is Drude's, unscreened. All electrons are taken to have one mean free path λ, which isn't calculated. Correlations that make electrons heavier are left out.", "These are the figures of the magnetic order that is given, and can change much with that order."], "caution": "The crystal's structure or ground state is in some doubt; see the notes after the results.", "values": {"plasma_frequency_eV": 1.5, "rms_fermi_velocity_1e5_m_per_s": 1.62, "resistivity_times_mean_free_path_1e-16_ohm_m2": 38.0, "lowest_plasma_frequency_eV": 1.18, "highest_plasma_frequency_eV": 1.71, "resistivity_times_mean_free_path_along_best_axis_1e-16_ohm_m2": 31.6, "resistivity_times_mean_free_path_along_worst_axis_1e-16_ohm_m2": 58.2, "spin_polarisation_of_current_percent": -4}, "structure": {"cell": {"a": 7.11, "b": 9.91, "c": 6.605}, "sites": [["Y", "4c", 0.021, 0.25, 0.1313], ["Y", "8d", 0.1834, 0.0596, 0.6836], ["Au", "4c", 0.3946, 0.25, 0.9485]], "relaxed_in": "r²SCAN", "starting_structure": "a calculated one from the Alexandria database"}, "ground_state": {"method": "r²SCAN", "program": "dft", "energy_above_hull_meV_per_atom": 23, "magnetic_order": "ferromagnetic"}, "notes_on_the_results": {"notes": ["The plasma frequency is 1.71 eV along a, 1.55 along b and 1.18 along c, with a root mean square of 1.50.", "The resistivity times λ is 31.6 × 10⁻¹⁶ Ω m² along a, 33.2 along b and 58.2 along c, with a harmonic mean of 38.0.", "The mean plasma frequency is 1.03 eV for the majority spin and 1.08 eV for the minority spin, which add in squares. In these sums the two spins have 0.52 and 0.43 states per eV and atom, with root-mean-square velocities of 1.51 and 1.73 × 10⁵ m/s. With one relaxation time, the current's spin polarisation is 4%, in favour of the minority spin.", "The remaining notes are on the crystal's structure and ground state.", "DFT often gives a metal weak moments that the real one lacks, so this one's may not be real."]}, "run_times": {"this_property": ["r²SCAN single point with band energies, 7 runs (16 atoms, 200 k-points, spin-polarised): from 49 s (bands at 216 k-points) to 2.1 min (bands at 320 k-points) on 16 vCPUs (AMD EPYC), summing to 10 min.", "BoltzTraP2, band interpolation and Boltzmann transport, 4 runs (16 atoms): from 3 s (21 bands, 42 irreducible k-points) to 6 s (22 bands, 525 irreducible k-points) on 4 vCPUs (AMD EPYC), summing to 15 s.", "Together these used 2.8 vCPU-hours."]}}